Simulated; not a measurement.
{"formula": "BaSn2S3", "space_group": "P2_1/m", "property": "Seebeck coefficient against doping and temperature", "of": {"carriers": "electrons"}, "method": {"name": "Boltzmann equation at a constant relaxation time, on HSE06's bands with spin–orbit coupling, as our own script fitted them to its levels and r²SCAN's", "program": "The DFT code and BoltzTraP2 26.3.1", "known_error": "In our only tests with gaps over 1 eV in r²SCAN, on three oxides and TiCoSb, whose gaps reach 2.2 eV, it fell short of all 14 measured coefficients, typically by a third. Our checks add no k-points between the lines that a note describes, so a value can occasionally be off by several times what they show, above all where many bands cross near an edge, as in a supercell."}, "notes": ["Each mass is that of one parabolic band with as many electrons and the same conductivity or Seebeck coefficient.", "While one sign of carrier conducts, the coefficient depends on how the relaxation time changes with energy, and not on its length. The second set of values has scattering in proportion to the density of states, which in doped crystals missed measurements by more, nearly always falling short, and sometimes had the wrong sign.", "The highest power factor is sought among the dopings of 10¹⁷ to 10²¹ per cm³ that give the coefficient the carriers' own sign, and leave the Fermi level within 0.5 eV of the gap.", "Doping only moves the Fermi level in the static crystal's bands, which is crude at 10²¹ per cm³. Phonon drag and polarons are left out, and whether the crystal can be so doped or so heated isn't calculated.", "The remaining notes are on the crystal's structure and ground state.", "The gap in r²SCAN+rVV10 is typically 20 to 30% too narrow, by our tests."], "caution": "Some of these results are doubtful; see the notes after them.", "values": {"net_doping_per_cm3": [1e+18, 1e+19, 1e+20, 1e+21], "seebeck_coefficient_microvolt_per_K": {"300 K": [-511, -314, -122, -14], "600 K": [-573, -375, -178, -46], "900 K": [-618, -420, -225, -77]}, "seebeck_coefficient_with_scattering_by_density_of_states_microvolt_per_K": {"300 K": [-479, -284, -104, 18], "600 K": [-542, -344, -145, 19], "900 K": [-578, -379, -181, -6]}, "seebeck_coefficient_by_axis_microvolt_per_K": {"best conducting": {"300 K": [-513, -315, -123, -10], "600 K": [-573, -375, -178, -35], "900 K": [-615, -416, -220, -63]}, "second": {"300 K": [-503, -306, -115, null], "600 K": [-572, -374, -181, null], "900 K": [-639, -442, -251, null]}, "third": {"300 K": [-470, -274, null, -112], "600 K": [null, null, null, -163], "900 K": [-699, -502, -321, -194]}}, "conductivity_over_relaxation_time_1e18_per_ohm_m_s": {"300 K": [0.051, 0.51, 4.8, 16], "600 K": [0.041, 0.41, 3.7, 16], "900 K": [0.031, 0.31, 2.9, 15]}, "conductivity_over_relaxation_time_by_axis_1e18_per_ohm_m_s": {"best conducting": {"300 K": [0.14, 1.4, 13, 43], "600 K": [0.11, 1.1, 10, 42], "900 K": [0.085, 0.84, 7.8, 39]}, "second": {"300 K": [0.011, 0.11, 1.0, null], "600 K": [0.0086, 0.085, 0.77, null], "900 K": [0.0068, 0.068, 0.63, null]}, "third": {"300 K": [0.0031, 0.03, null, 1.3], "600 K": [null, null, null, 1.8], "900 K": [0.0019, 0.019, 0.18, 2.2]}}, "undoped_seebeck_coefficient_microvolt_per_K": {"900 K": -71}, "undoped_seebeck_coefficient_with_scattering_by_density_of_states_microvolt_per_K": {"900 K": 155}, "undoped_seebeck_coefficient_by_axis_microvolt_per_K": {"best conducting": {"900 K": -701}, "second": {"900 K": 823}, "third": {"900 K": 855}}, "undoped_conductivity_over_relaxation_time_1e18_per_ohm_m_s": {"900 K": 6.6e-05}, "undoped_conductivity_over_relaxation_time_by_axis_1e18_per_ohm_m_s": {"best conducting": {"900 K": 0.00012}, "second": {"900 K": 5e-05}, "third": {"900 K": 3.1e-05}}, "undoped_carriers_of_each_sign_per_cm3": {"900 K": 1100000000000000.0}, "fermi_level_above_the_conduction_band_bottom_eV": {"300 K": [-0.09, -0.03, 0.05, 0.26], "600 K": [-0.24, -0.12, 0.02, 0.25], "900 K": [-0.41, -0.23, -0.04, 0.23]}, "conductivity_mass_in_electron_masses": {"300 K": [0.55, 0.55, 0.59, 1.8], "600 K": [0.69, 0.69, 0.75, 1.8], "900 K": [0.91, 0.91, 0.98, 1.8]}, "seebeck_mass_in_electron_masses": {"300 K": [1.1, 1.1, 1.0, 0.48], "600 K": [0.93, 0.92, 0.85, 0.77], "900 K": [0.88, 0.87, 0.85, 0.89]}, "highest_power_factor_over_relaxation_time_1e10_W_per_m_K2_s": {"300 K": 7.9, "600 K": 12, "900 K": 15}, "doping_at_that_power_factor_per_cm3": {"300 K": 6e+19, "600 K": 9e+19, "900 K": 2e+20}, "seebeck_coefficient_at_that_power_factor_microvolt_per_K": {"300 K": -169, "600 K": -185, "900 K": -184}, "gap_of_these_bands_eV": 1.83}, "structure": {"cell": {"a": 6.162, "b": 13.522, "c": 11.844, "beta": 100.9}, "sites": [["Ba", "2e", 0.1207, 0.25, 0.476], ["Ba", "4f", 0.2067, 0.0782, 0.871], ["Sn", "2e", 0.6169, 0.25, 0.7933], ["Sn", "2e", 0.8427, 0.25, 0.1009], ["Sn", "4f", 0.2212, 0.5511, 0.4488], ["Sn", "4f", 0.4547, 0.1142, 0.2266], ["S", "2e", 0.2484, 0.25, 0.0701], ["S", "2e", 0.5725, 0.25, 0.3785], ["S", "2e", 0.9597, 0.25, 0.7174], ["S", "4f", 0.0876, 0.0792, 0.2897], ["S", "4f", 0.2576, 0.6069, 0.0505], ["S", "4f", 0.408, 0.0714, 0.6138]], "relaxed_in": "r²SCAN+rVV10", "starting_structure": "a measured one from the Crystallography Open Database"}, "ground_state": {"method": "r²SCAN+rVV10", "program": "dft", "energy_above_hull_meV_per_atom": 0, "magnetic_order": "none"}, "notes_on_the_results": {"notes": ["The bands are r²SCAN's, corrected by a fit to HSE06's own levels at 34 k-points. Near the edges the fit misses a point that is left out of it by about 2 meV, on average.", "The bands have a gap of 1.83 eV, against a gap of 1.54 eV in r²SCAN with spin–orbit coupling.", "The sums count the calculated bands' states within 1.2 eV of the band edges, with BoltzTraP2's limit on the Fermi function's argument (fd._FD_XMAX) set to 60. For the second set, our script finds the mean squared velocity at each energy in bins of 0.005 meV, on up to eight randomly shifted k-meshes.", "BoltzTraP2 interpolated the bands from 294 k-points that symmetry leaves distinct, and misses further points near the edges by about 3 meV. The crystal's lattice planes lie up to 13.5 Å apart, so each k-point near a band edge was put on a line of 12 across the zone, at right angles to those planes. As a check, the sums were repeated with lines of half as many, and with a Fourier series that is smoother from one line to the next, each time with other random shifts. That changes the given tables of Seebeck coefficients and conductivities by 4% or less, with a coefficient's size taken as at least 86 μV/K and at most 500. Any that it changes by over 5%, or doesn't give, is null, as is an axis's coefficient wherever its conductivity is. So is any mass or power factor that rests on one, or itself changes by over 10%, or whose best doping isn't settled. The values along an axis are null wherever it conducts under 2% as well as the best, since the fit's errors of a few meV can exceed the bands' own dispersion along it.", "The undoped values hang on the gap, and the coefficient above all on the assumption that electrons and holes have the same relaxation time. At 900 K the two sets disagree even in its sign, so the bands alone don't settle it. At 900 K they hold only for a perfect crystal, since a real one's defects can outnumber so few carriers. At 300 and 600 K so few carriers cross the gap that they aren't given.", "The values without an axis are for grains of all orientations side by side. In so low a symmetry the axes are the conductivity's principal ones, which are found anew at each doping and temperature. It can conduct under 5% as well along the third as it does at best, so the coefficient there is of little use.", "The remaining notes are on the crystal's structure and ground state.", "Learned potentials relaxed some other structures of this formula and put them higher, and DFT didn't calculate them, so one may still be lower."]}, "run_times": {"this_property": ["r²SCAN single point (36 atoms, 12 k-points): 25 s on 4 vCPUs (AMD EPYC).", "r²SCAN single point (36 atoms, 54 k-points): 19 s on 16 vCPUs (AMD EPYC).", "r²SCAN single point with band energies, 2 runs (36 atoms, 12 k-points): 23 s (bands at 25 k-points) and 42 s (bands at 48 k-points) on 16 vCPUs (AMD EPYC).", "r²SCAN+SOC single point with band energies, 7 runs (36 atoms, 12 k-points): from 57 s to 2.3 min (both of those: bands at 37 k-points) on 16 vCPUs, summing to 11 min.", "Gaussian-process model of a hybrid's correction to the bands, 3 runs: 2 s each on 4 vCPUs (AMD EPYC), summing to 6 s.", "HSE06+SOC single point with band energies, 5 runs (36 atoms, 6 k-points, bands at 6 k-points, light settings): 2.5 to 7.8 min each on 32 vCPUs, summing to 25 min.", "r²SCAN+SOC single point with band energies, 3 runs (36 atoms, 12 k-points, bands at 38 k-points): 1.9 to 5.9 min each on 16 vCPUs (Intel Xeon), summing to 12 min.", "BoltzTraP2, band interpolation and Boltzmann transport, 3 runs (36 atoms, 21 bands): from 10 s to 10 s (both of those: 294 irreducible k-points) on 4 vCPUs (AMD EPYC), summing to 30 s.", "Together these used 20 vCPU-hours."]}}